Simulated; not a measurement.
{"formula": "Fe", "space_group": "P6_3/mmc", "property": "lattice thermal conductivity", "of": {"temperature_K": 300}, "method": {"name": "harmonic phonons by finite displacements in r²SCAN", "program": "Our DFT code for the forces and phonopy 4.13 for the interpolation, with our own scripts for the force constants and sums", "known_error": "In our tests of r²SCAN, 11 of 136 crystals with a measured structure had an imaginary mode, and in 7 crystals whose lowest mode was at 20i to 73i cm⁻¹, VASP's lay within 9 cm⁻¹ of it."}, "notes": ["The electrons are smeared by 0.15 eV, which weakens any anomaly that comes from the Fermi surface.", "The k-points can move a metal's low modes far: in our tests a denser mesh raised one by half in one metal, and made a large imaginary one real in another.", "The remaining notes are on the crystal's structure and ground state.", "r²SCAN can give a metal moments that are too large, or that the real one lacks, and can choose the wrong order."], "caution": "Some of these results are doubtful; see the notes after them.", "structure": {"cell": {"a": 2.531, "c": 4.39}, "sites": [["Fe", "2c", "1/3", "2/3", 0.25]], "relaxed_in": "r²SCAN", "starting_structure": "a calculated one from the Materials Project"}, "values": {"conductivity_W_per_m_K": null}, "ground_state": {"method": "r²SCAN", "program": "our DFT code", "energy_above_hull_meV_per_atom": 168, "magnetic_order": "ferromagnetic"}, "notes_on_the_results": {"notes": ["No conductivity was calculated, since the Boltzmann equation needs every phonon to be real.", "The imaginary modes weren't calculated again with more k-points, although too few can make one where the bands are steep.", "There are imaginary modes at 4 of the 8 wavevectors that were calculated. The lowest calculated mode is 121i cm⁻¹ at Γ. It moves the atoms mostly perpendicular to c. So in r²SCAN the crystal would distort at 0 K, but that functional can invent such a mode in a magnetic metal. In our test it gave a stable ferromagnet (hcp Co) a mode of about 250i cm⁻¹ in two codes, where PBEsol has a real one at 266 cm⁻¹. But 14% of the modes in its spectrum are imaginary, against 1% in that test.", "The remaining notes are on the crystal's structure and ground state.", "Another structure of this formula, a measured one (COD 9006587) in space group Im-3m, lies 168 meV per atom below the crystal."]}, "run_times": {"this_property": ["Our DFT code, r²SCAN single point (2 atoms, 12,288 k-points, spin-polarised): 22 s on 4 vCPUs (AMD EPYC).", "Our DFT code, r²SCAN single point, 9 runs (spin-polarised): from 30 s (2 atoms, 12,288 k-points) to 2.5 min (8 atoms, 3,072 k-points) on 16 vCPUs (AMD EPYC), summing to 14 min.", "phonopy, phonon spectrum and thermal properties from given force constants (2 atoms): 2 s on 4 vCPUs (AMD EPYC).", "phonopy, phonon density of states from given force constants (2 atoms): 2 s on 4 vCPUs (AMD EPYC).", "Together these used 3.8 vCPU-hours."]}}